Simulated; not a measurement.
{"formula": "La2IrAgZn4", "space_group": "Amm2", "property": "plasma frequency and Fermi velocity", "method": {"name": "r²SCAN", "program": "The DFT code and BoltzTraP2 26.3.1", "known_error": "In our tests on 28 metals, its plasma frequencies missed the measured ones by 13% in the median and were mostly too high, most of all in the magnets Fe and FeSn, at 1.7 and 2.6 times the measured."}, "notes": ["BoltzTraP2 interpolated the bands from 1475 irreducible k-points. The sums over the Fermi surface are at 300 K, without spin–orbit coupling. The plasma frequency is Drude's, unscreened. All electrons are taken to have one mean free path λ, which isn't calculated. Correlations that make electrons heavier are left out."], "structure": {"cell": {"a": 7.159, "b": 4.466, "c": 10.029}, "sites": [["La", "2a", 0, 0, 0], ["La", "2b", 0.5, 0, 0.1506], ["Ir", "2a", 0, 0, 0.2771], ["Ag", "2b", 0.5, 0, 0.8593], ["Zn", "4c", 0.1844, 0, 0.7096], ["Zn", "4c", 0.3045, 0, 0.4321]], "relaxed_in": "r²SCAN", "starting_structure": "a calculated one from the Open Quantum Materials Database"}, "values": {"plasma_frequency_eV": 3.31, "rms_fermi_velocity_1e5_m_per_s": 4.11, "resistivity_times_mean_free_path_1e-16_ohm_m2": 19.7, "lowest_plasma_frequency_eV": 2.68, "highest_plasma_frequency_eV": 3.96, "resistivity_times_mean_free_path_along_best_axis_1e-16_ohm_m2": 14.5, "resistivity_times_mean_free_path_along_worst_axis_1e-16_ohm_m2": 25.4}, "ground_state": {"method": "r²SCAN", "program": "dft", "energy_above_hull_meV_per_atom": 44, "magnetic_order": "none"}, "notes_on_the_results": {"notes": ["The plasma frequency is 3.96 eV along b, 3.17 along a and 2.68 along c, with a root mean square of 3.31. On their own k-mesh, these sums have 0.50 states per eV and atom at the Fermi level.", "The resistivity times λ is 14.5 × 10⁻¹⁶ Ω m² along b, 22.7 along a and 25.4 along c, with a harmonic mean of 19.7."]}, "run_times": {"this_property": ["r²SCAN single point with band energies (8 atoms, 288 k-points, bands at 102 k-points): 43 s on 4 vCPUs (Intel Xeon).", "r²SCAN single point with band energies, 6 runs (8 atoms, 288 k-points): from 15 s (bands at 228 k-points) to 51 s (bands at 1,475 k-points) on 16 vCPUs (AMD EPYC), summing to 2.5 min.", "BoltzTraP2, band interpolation and Boltzmann transport, 4 runs (8 atoms, 6 bands): from 3 s (102 irreducible k-points) to 10 s (1,475 irreducible k-points) on 4 vCPUs (AMD EPYC), summing to 20 s.", "Together these used 45 vCPU-minutes."]}}